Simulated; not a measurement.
{"formula": "Cs3MgCd2Cl9", "space_group": "P-3m1", "property": "spin–orbit splittings at the band edges", "method": {"name": "r²SCAN with spin–orbit coupling", "program": "dft", "known_error": "In our tests on 11 semiconductors with no atom heavier than tellurium, r²SCAN's split-off energies were typically 5% under the measured ones (in Carrier and Wei, arXiv:cond-mat/0403409), while its gaps are usually too narrow, and its spin splittings have had only one test against measurement (Sakano et al., arXiv:1205.3005)."}, "notes": ["The bands, and so the gap, were made self-consistent with spin–orbit coupling, with no atom moved.", "The crystal has an inversion, which with time reversal keeps every level twofold, so no band's spins are split.", "The remaining notes are on the crystal's structure and ground state.", "The gap of a halide in r²SCAN+rVV10 is typically 25 to 35% too narrow, by our tests."], "structure": {"cell": {"a": 7.292, "c": 8.935}, "sites": [["Cs", "1a", 0, 0, 0], ["Cs", "2d", "1/3", "2/3", 0.3319], ["Mg", "1b", 0, 0, 0.5], ["Cd", "2d", "1/3", "2/3", 0.8269], ["Cl", "3e", 0.5, 0, 0], ["Cl", "6i", 0.1625, 0.8375, 0.6614]], "relaxed_in": "r²SCAN+rVV10", "starting_structure": "a calculated one from the Alexandria database"}, "values": {"r²SCAN_gap_without_the_coupling_eV": 3.29, "r²SCAN_gap_with_the_coupling_eV": 3.26, "valence_top_at": "A", "conduction_bottom_at": "Γ", "valence_spin_splitting_meV": 0, "valence_spin_splitting_coefficient_α_eV_Å": 0, "conduction_spin_splitting_meV": 0, "conduction_spin_splitting_coefficient_α_eV_Å": 0}, "ground_state": {"method": "r²SCAN+rVV10", "program": "dft", "energy_above_hull_meV_per_atom": 4, "magnetic_order": "none"}, "notes_on_the_results": {"notes": ["Without the coupling, the valence edge at A has three levels within 1.0 meV. With it, the second pair of levels there lies 2.1 meV lower than the first, and the third 73 meV lower. The closest fit to one threefold level has a split-off energy of 72 meV. That doesn't count as a value, since without the coupling another level lies only 75 meV beyond them, and may be among those pairs.", "Without the coupling, the conduction edge isn't a threefold level that lies clear of the other bands, so it gets no split-off energy."]}, "run_times": {"this_property": ["r²SCAN single point, 2 runs (15 atoms): 17 s (36 k-points) and 33 s (5×5×5 k-mesh) on 4 vCPUs (Intel Xeon).", "r²SCAN single point with band energies, 2 runs (15 atoms, 36 k-points): 23 s (bands at 12 k-points) and 34 s (bands at 25 k-points) on 4 vCPUs (Intel Xeon).", "r²SCAN+SOC single point with band energies (15 atoms, 36 k-points, with a search for the band edges over many further k-points): 19 s on 16 vCPUs (Intel Xeon).", "Together these used 12 vCPU-minutes."]}}